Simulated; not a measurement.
{"formula": "PbCuP2O7", "space_group": "P2_1/c", "property": "magnetic ground state among collinear orders", "method": {"name": "r²SCAN", "program": "dft", "known_error": "On insulators without a U in our tests, it told rightly whether a magnet has a net moment or is an antiferromagnet in 124 of 135, missed measured ordered moments by 0.4 μB on average, and gave an order to 9 of 22 that really have none. Its competing phases and elements may have used any of our builds. Put on one zero, their energies agreed within 0.13 meV per atom in nine of ten, but about one magnetic run in fifty ended in another state."}, "notes": ["The moments are spins alone, and a site's is that within a sphere whose radius is about 0.4 of its atom's shortest bond.", "A label such as O3 counts that element's sites, in the structure's order.", "The values with spin–orbit coupling rest on a further run, with no atom moved and the spins started along c. All the others leave it out."], "caution": "Some of these results are doubtful; see the notes after them.", "structure": {"cell": {"a": 5.431, "b": 8.199, "c": 13.644, "beta": 112.89}, "sites": [["Pb", "4e", 0.0106, 0.1689, 0.2223], ["Cu", "4e", 0.3242, 0.6423, 0.6133], ["P", "4e", 0.3331, 0.1952, 0.0122], ["P", "4e", 0.4048, 0.0357, 0.6602], ["O", "4e", 0.1144, 0.1813, 0.9028], ["O", "4e", 0.1705, 0.0583, 0.6927], ["O", "4e", 0.2803, 0.0954, 0.0975], ["O", "4e", 0.328, 0.1159, 0.5456], ["O", "4e", 0.3412, 0.6213, 0.7632], ["O", "4e", 0.3825, 0.6633, 0.4814], ["O", "4e", 0.4748, 0.6413, 0.1507]], "relaxed_in": "r²SCAN", "starting_structure": "a calculated one from the Materials Project"}, "values": {"magnetic_order": "antiferromagnetic", "kind_of_order_is_decided_in_this_method": true, "net_moment_μB_per_formula_unit": 0.0, "site_moments_μB": {"Cu": [0.72, -0.72], "O3": [0.06, -0.06], "O5": [0.04, -0.04], "O6": [0.06, -0.06], "O7": [0.05, -0.05]}, "with_spin_orbit": {"sizes_of_spin_moments_μB": {"Cu": 0.72}}, "without_it_on_the_same_k_points": {"sizes_of_spin_moments_μB": {"Cu": 0.72}}, "list_of_orders": [{"order": "the ground state's order (spins opposed in none of the Cu–Cu pairs at 4.35 Å, none at 4.82 Å and all at 5.37 Å)", "energy_meV_per_magnetic_atom": -0.9}, {"order": "spins opposed in all of the Cu–Cu pairs at 4.35 Å, none at 4.82 Å and all at 5.37 Å", "energy_meV_per_magnetic_atom": -0.9}, {"order": "spins opposed in none of the Cu–Cu pairs at 4.35 Å, none at 4.82 Å and half at 5.37 Å", "energy_meV_per_magnetic_atom": -0.5}, {"order": "spins opposed in all of the Cu–Cu pairs at 4.35 Å, none at 4.82 Å and half at 5.37 Å", "energy_meV_per_magnetic_atom": -0.4}, {"order": "parallel spins", "energy_meV_per_magnetic_atom": 0}]}, "ground_state": {"method": "r²SCAN", "program": "dft", "energy_above_hull_meV_per_atom": 0}, "notes_on_the_results": {"notes": ["By their coarse meshes of k-points, the list's energies can be several meV off.", "The lowest orders that were compared lie within 1 meV per magnetic atom of each other, so in this method the crystal would order only below about 10 K, if at all, unless other pairs of spins couple more strongly.", "Spins are parallel out to 4.82 Å, and opposed in all of the Cu–Cu pairs at 5.37 Å and in none at 5.43 Å. The spins form alternating (101) layers, 2.1 Å apart.", "This is the lowest state found from 14 collinear starts. The list's distances and energies, per Cu, are from rougher runs with fewer k-points, on the structure relaxed from parallel spins. With the full k-points, and relaxed only where that promised a gain, this state lies 0.9 meV per Cu below parallel spins. Relaxing this order promised next to no gain, so its structure is the one to which the parallel start relaxed. The list leaves out further states, from −0.3 up.", "Without a U, the gap in r²SCAN of a compound with moments on an open d shell can be several times too narrow."]}}